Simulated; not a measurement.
{"formula": "LaZn2Ge2", "space_group": "P4/nmm", "property": "optical response and colour of a metal", "method": {"name": "r²SCAN", "program": "dft", "known_error": "In our tests on 21 metals, its reflectance near 633 nm missed the measured one by 4 percentage points in the median, but by 19 to 28 in copper, TiN and AuAl₂, and in an earlier test by 38 in VN."}, "notes": ["The spectrum is that of independent particles, without local fields or spin–orbit coupling. The free electrons' damping isn't calculated, but taken as 0.1 eV. The transitions between bands are smeared by 0.1 eV, and their lifetimes, which would smooth peaks and dips, are left out.", "A reflectance is a flat surface's at normal incidence, and the colour is that of its mirror reflection in daylight. They and ε are means over polarisations. The film is free-standing and has that mean ε, and the sunlight is AM1.5G. The sphere is far smaller than the wavelength, and a value for a range is a mean over photon energy.", "r²SCAN misplaces the f levels of La, so the transitions from or to them are unreliable.", "The lowest plasmon is taken as the first energy at which ε₁ rises through zero with an ε₂ under 2, or under 5 if that zero is sharp. The strongest peak of energy loss can lie far higher. Over 8 eV ε₁ often grazes zero, so the plasmon can be many eV wide, and another zero could have counted. Its energy hasn't been tested against measurement."], "caution": "The crystal's structure or ground state is in some doubt; see the notes after the results.", "values": {"unscreened_plasma_energy_of_free_electrons_eV": 4.74, "least_unscreened_plasma_energy_over_polarisations_eV": 1.62, "polarisation_of_plasmon_and_onset": "across c", "lowest_plasmon_eV": 14.19, "interband_onset_eV": null, "reflectance_percent": {"450 nm": 58, "550 nm": 59, "633 nm": 60, "650 nm": 60}, "permittivity_at_633_nm": {"ε1": 0.0, "ε2": 29}, "interband_ε2": {"0.5 eV": 32, "0.75 eV": 36, "1 eV": 35, "1.25 eV": 28, "1.5 eV": 30, "2 eV": 28, "3 eV": 19, "5 eV": 6.8}, "colour_CIELAB": {"L*": 81, "a*": 0, "b*": 1, "C*": 1}, "sunlight_absorbed_by_an_opaque_piece_percent": 38, "daylight_through_a_10_nm_film_percent": 17, "width_of_hyperbolic_range_eV": 0.32, "absorption_of_a_small_sphere_in_water_um2_per_um3": {"400 to 700 nm": 12, "700 to 1350 nm": 4.1}, "mean_interband_ε2_from_800_to_2500_nm": 32}, "structure": {"origin_choice": 2, "cell": {"a": 4.467, "c": 9.967}, "sites": [["La", "2c", 0.25, 0.25, 0.2551], ["Zn", "2a", 0.75, 0.25, 0], ["Zn", "2c", 0.25, 0.25, 0.6233], ["Ge", "2b", 0.75, 0.25, 0.5], ["Ge", "2c", 0.25, 0.25, 0.8681]], "relaxed_in": "r²SCAN", "starting_structure": "a calculated one from the Alexandria database"}, "ground_state": {"method": "r²SCAN", "program": "dft", "energy_above_hull_meV_per_atom": 28, "magnetic_order": "none"}, "notes_on_the_results": {"notes": ["The free electrons' plasma energy is 4.74 eV (5.7 across c and 1.6 along c). The plasmon is given for light polarised across c, where the crystal conducts best. With the transitions between bands, the lowest plasmon lies at 14.19 eV, where that polarisation's ε₁ rises through zero and ε₂, with the free electrons' part, is 0.37.", "For light polarised across c, the ε₂ of the transitions between bands is already over 1 at 0.3 eV, the lowest energy that is looked at, so no onset is given. A clear window, in which it stays under 1 just above the plasmon, is looked for only where the plasmon lies under 5 eV.", "At 633 nm, by axis, ε is −1.7 + 26i across c and 3.4 + 35i along c.", "The absorption of a small sphere of it in water has no strong, clear peak between 0.5 and 5 eV, but rises to 71 μm² per μm³ by 5 eV. The sphere's plasmon needs ε₁ near −3.5 and a small ε₂.", "From 0.3 eV, the lowest energy that is looked at, to 0.62 eV the crystal is hyperbolic: ε₁ is negative for one polarisation and positive for another, and in both larger in size than ε₂. The loss matters least at 0.42 eV, where ε is −142 + 77i across c and 39 + 29i along c. Its upper end is set by the negative ε₁, and just beyond it ε is −46 + 47i across c.", "The remaining notes are on the crystal's structure and ground state.", "Another structure of this formula, one from Alexandria in space group I4/mmm, lies 6 meV per atom below the crystal."]}, "run_times": {"this_property": ["r²SCAN single point with independent-particle optics (10 atoms, 294 k-points, 147-point k-mesh for the optics, 147 bands, k·p interpolation between the k-points): 76 s on 4 vCPUs (AMD EPYC)."]}}